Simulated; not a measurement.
{"formula": "Zr5Ge2Bi2", "space_group": "Cmce", "property": "plasma frequency and Fermi velocity", "method": {"name": "r²SCAN", "program": "The DFT code and BoltzTraP2 26.3.1", "known_error": "In our tests on 28 metals, its plasma frequencies missed the measured ones by 13% in the median and were mostly too high, most of all in the magnets Fe and FeSn, at 1.7 and 2.6 times the measured."}, "notes": ["BoltzTraP2 interpolated the bands from 1584 irreducible k-points. The sums over the Fermi surface are at 300 K, without spin–orbit coupling. The plasma frequency is Drude's, unscreened. All electrons are taken to have one mean free path λ, which isn't calculated. Correlations that make electrons heavier are left out."], "structure": {"cell": {"a": 14.588, "b": 7.419, "c": 7.366}, "sites": [["Zr", "4a", 0, 0, 0], ["Zr", "16g", 0.122, 0.1622, 0.3324], ["Ge", "8f", 0, 0.1316, 0.6302], ["Bi", "8d", 0.2086, 0, 0]], "relaxed_in": "r²SCAN", "starting_structure": "a calculated one from the Alexandria database"}, "values": {"plasma_frequency_eV": 1.91, "rms_fermi_velocity_1e5_m_per_s": 2.19, "resistivity_times_mean_free_path_1e-16_ohm_m2": 33.4, "lowest_plasma_frequency_eV": 1.83, "highest_plasma_frequency_eV": 1.99, "resistivity_times_mean_free_path_along_best_axis_1e-16_ohm_m2": 29.6, "resistivity_times_mean_free_path_along_worst_axis_1e-16_ohm_m2": 38.0}, "ground_state": {"method": "r²SCAN", "program": "dft", "energy_above_hull_meV_per_atom": 0, "magnetic_order": "none"}, "notes_on_the_results": {"notes": ["The plasma frequency is 1.99 eV along b, 1.91 along a and 1.83 along c, with a root mean square of 1.91. On their own k-mesh, these sums have 0.64 states per eV and atom at the Fermi level.", "The resistivity times λ is 29.6 × 10⁻¹⁶ Ω m² along b, 33.7 along a and 38.0 along c, with a harmonic mean of 33.4."]}, "run_times": {"this_property": ["r²SCAN single point with band energies, 10 runs (18 atoms, 128 k-points): from 16 s (bands at 42 k-points) to 89 s (bands at 792 k-points) on 16 vCPUs (AMD EPYC), summing to 9.1 min.", "BoltzTraP2, band interpolation and Boltzmann transport, 5 runs (18 atoms, 10 bands): from 3 s (42 irreducible k-points) to 15 s (1,584 irreducible k-points) on 4 vCPUs (AMD EPYC), summing to 28 s.", "Together these used 2.4 vCPU-hours."]}}